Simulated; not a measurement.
{"formula": "MgCu3P2", "space_group": "C2/m", "property": "electric field gradients and quadrupole couplings", "method": {"name": "r²SCAN", "program": "dft", "known_error": "In our tests on 74 crystals, 83 quadrupole couplings of various elements lay typically 10% from the measured ones, and within 25% four times in five, though small ones can be far off."}, "notes": ["The gradients are for atoms at rest. Vzz is the tensor's principal value of largest size. A coupling is the size of eQVzz/h, for the isotope's tabulated quadrupole moment Q (Stone, IAEA, INDC(NDS)-0833, 2021). A site's number counts its element's sites in the structure's order."], "caution": "Some of these results are doubtful; see the notes after them.", "structure": {"cell": {"a": 14.677, "b": 3.8, "c": 6.816, "beta": 116.87}, "sites": [["Mg", "4i", 0.1578, 0, 0.0542], ["Cu", "4i", 0.0531, 0, 0.3796], ["Cu", "4i", 0.317, 0, 0.5745], ["Cu", "4i", 0.3959, 0, 0.3059], ["P", "4i", 0.2028, 0, 0.7143], ["P", "4i", 0.4888, 0, 0.8289]], "relaxed_in": "r²SCAN", "starting_structure": "a calculated one from the Alexandria database"}, "values": {"sites": {"Mg": {"Vzz_1e21_V_per_m2": 0.6, "asymmetry": 0.11, "isotope": "25Mg", "quadrupole_coupling_size_MHz": 2.9, "highest_NQR_line_MHz": 0.868}, "Cu1": {"Vzz_1e21_V_per_m2": 2.49, "asymmetry": 0.17, "Vzz_axis": "at 81° to its shortest bond (to P)", "isotope": "63Cu", "quadrupole_coupling_size_MHz": 13.3, "highest_NQR_line_MHz": 6.67}, "Cu2": {"Vzz_1e21_V_per_m2": -2.57, "asymmetry": 0.37, "Vzz_axis": "along a", "isotope": "63Cu", "quadrupole_coupling_size_MHz": 13.7, "highest_NQR_line_MHz": 7.0}, "Cu3": {"Vzz_1e21_V_per_m2": 4.48, "asymmetry": 0.08, "Vzz_axis": "at 90° to its shortest bond (to P)", "isotope": "63Cu", "quadrupole_coupling_size_MHz": 23.8, "highest_NQR_line_MHz": 11.9}, "P1": {"Vzz_1e21_V_per_m2": -0.37, "asymmetry": 0.09}, "P2": {"Vzz_1e21_V_per_m2": 6.52, "asymmetry": 0.06}}}, "ground_state": {"method": "r²SCAN", "program": "dft", "energy_above_hull_meV_per_atom": 77, "magnetic_order": "none"}, "notes_on_the_results": {"notes": ["By Löwdin's projections, Cu1's d orbitals hold 9.75 electrons, and dxy + dx²−y² − (dxz + dyz)/2 − dz² is −0.07, with z along the axis of Vzz; Cu2's d orbitals hold 9.77 electrons, and dxy + dx²−y² − (dxz + dyz)/2 − dz² is +0.05, with z along the axis of Vzz; Cu3's d orbitals hold 9.76 electrons, and dxy + dx²−y² − (dxz + dyz)/2 − dz² is −0.04, with z along the axis of Vzz. These counts move charge from anions to cations, so they compare only between sites with like neighbours, and to about 0.03 electron. A positive imbalance makes Vzz more positive, but uneven p orbitals, which aren't counted, often outweigh it.", "At Mg, P1 and P2, a coarser mesh of k-points may change the gradient by up to a quarter, or by 0.04 × 10²¹ V/m² where it is small."]}, "run_times": {"this_property": ["r²SCAN single point with electric field gradients, 2 runs (12 atoms): 13 s (512 k-points) and 28 s (1,296 k-points) on 16 vCPUs (AMD EPYC).", "r²SCAN single point (12 atoms, 512 k-points): 20 s on 16 vCPUs (AMD EPYC).", "Together these used 16 vCPU-minutes."]}}